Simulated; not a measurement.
{"formula": "Ca2SiO4", "space_group": "Pnma", "property": "point defect", "of": {"defect": "Li on Ca's site", "site": ["Ca", "4a", 0, 0, 0]}, "method": {"name": "HSE06 supercell at one k-point, with the atoms relaxed from where r²SCAN left them after a search in PBEsol, and corrected for its size, with r²SCAN's changes of energy in a larger supercell of 280 atoms", "program": "VASP 6.6.1, with our DFT code for the band gap and the permittivities, and pydefect 0.10.1 for the correction", "known_error": "Only two deep acceptors' levels were checked, which were 0.06 and 0.13 eV deeper than measured; it binds localised holes less deeply than our study in r²SCAN, by up to 2 eV in the widest gaps; those tests had no larger supercell and no relaxation in the hybrid."}, "notes": ["This Li has no valence electron left to give once the defect's charge is −1, so at +1 the further holes are on the host's atoms. Only the nearest neighbours are listed, so longer bonds may be left out. An element's sites are numbered in the order in which the structure lists them.", "The remaining notes are on the crystal's structure and ground state.", "The gap in r²SCAN is typically 20 to 30% too narrow, by our tests."], "caution": "Some of these results are doubtful; see the notes after them.", "values": {"host_band_gap_eV": 5.95, "stable_charges": [1, 0, -1], "further_charges_may_be_stable": true, "transition_levels": [{"charges": "+1/0", "above_valence_band_eV": 0.17, "below_conduction_band_eV": 5.77}, {"charges": "0/-1", "above_valence_band_eV": 0.93, "below_conduction_band_eV": 5.02}], "capture_of_a_carrier": {"charge_before": 0, "captures": "electron", "zero_phonon_line_eV": 5.02, "relaxation_energy_eV": 1.4, "mean_phonon_energy_meV": 70, "huang_rhys_factor": 19.9, "classical_barrier_to_nonradiative_capture_eV": 2.35, "emission_peak_if_radiative_eV": 3.62, "emission_width_at_300_K_eV": 0.79}}, "structure": {"cell": {"a": 11.206, "b": 6.748, "c": 5.075}, "sites": [["Ca", "4a", 0, 0, 0], ["Ca", "4c", 0.2193, 0.25, 0.4903], ["Si", "4c", 0.4036, 0.25, 0.9272], ["O", "4c", 0.0391, 0.25, 0.7028], ["O", "4c", 0.4073, 0.25, 0.2475], ["O", "8d", 0.1623, 0.5555, 0.297]], "relaxed_in": "r²SCAN", "starting_structure": "a measured one from the Crystallography Open Database"}, "ground_state": {"method": "r²SCAN", "program": "our DFT code", "energy_above_hull_meV_per_atom": 0, "magnetic_order": "none"}, "notes_on_the_results": {"notes": ["Charges from +3 to −1 were calculated, in a supercell of 112 atoms whose images lie 12.2 Å apart. There, at one mean-value k-point, away from Γ, VASP relaxed 72 defect structures with PBEsol, and then, with r²SCAN, the best at each charge that the defect held. A relaxation stops, often at its first step in the second functional, once it is predicted to gain under 4 meV more in the first or 8 meV in the second, and that gain is counted. One that runs out of steps may have up to 50 meV left. The size correction (after Kumagai and Oba) uses a static permittivity of 7.2 to 8.1 by axis. Each of two sites of Ca had its own search through the charges. The numbers here are for the site Ca1, on which the defect costs least in r²SCAN, to within 0.05 eV, at a charge of 0.", "VASP then relaxed the perfect cell and six of the defect's structures in HSE06, on the same lattice. The perfect cell's atoms moved by up to 0.01 Å, which gained 0.02 eV, and the defect's structures were given the same moves beforehand. The valence-band top is the perfect cell's highest level, moved by r²SCAN's step from its k-point to the true top. The gap of 5.95 eV is HSE06's by our DFT code on r²SCAN's structure, plus the 0.02 eV by which relaxing widened it at the cell's k-point.", "With r²SCAN, VASP also relaxed the states that are stable or nearly so in a larger supercell, of 280 atoms whose images lie 16.6 Å apart, and corrected them likewise. That changed their energies by 0.00 eV at 0 and −0.03 eV at −1. HSE06 wasn't run in that cell, and its energies at those charges are given the same changes.", "As the Fermi level rises through the gap, the defect's charge goes from +1 to 0, then −1. (+1/0) lies 0.17 eV above the valence-band top and 5.77 eV below the conduction-band bottom. (0/−1) lies 0.93 eV above the valence-band top and 5.02 eV below the conduction-band bottom.", "Counting from the valence-band top, the study from r²SCAN's energies, in HSE06's gap of 5.93 eV on r²SCAN's structure, has (0/−1) at 1.75 eV. That study's energy at a charge of 0 isn't plain r²SCAN's, whose self-interaction tends to spread a carrier. The trapped hole's energy is taken from its orbital, as calculated in the same structure without that carrier.", "At a charge of −1, it has 6 O at 2.16 to 2.47 Å, where Ca had 6 O at 2.30 to 2.39 Å. At a charge of 0, with one unpaired electron and 67% of the atoms' spin on one O, it has 5 O at 2.06 to 2.44 Å, where Ca had 6 O at 2.30 to 2.39 Å (of which 1 O is now 2.81 Å away), and lies 0.3 Å off the site. At a charge of +1, it has 5 O at 1.97 to 2.34 Å, where Ca had 6 O at 2.30 to 2.39 Å (of which 1 O is now 2.71 Å away), and lies 0.5 Å off the site, and 2 O atoms have moved 1.0 to 1.1 Å off their sites, and two O have formed a bond of 1.48 Å.", "At a charge of +3, 0 and +2 the run of a structure that isn't among the stable ones in r²SCAN didn't finish soundly, and is left out.", "The defect's own relaxation in HSE06 gained 0.06 eV at +1, 0.01 eV at 0 and 0.02 eV at −1. With self-interaction taken out, the study in r²SCAN traps a hole 1.75 eV from the valence-band top, at a charge of 0. Methods can differ by half an eV or more on such a carrier, even on one structure.", "At a charge of 0 the defect can capture an electron from the conduction-band bottom, which frees 5.02 eV. The atoms then move, by 2.2 amu^½ Å in mass-weighted distance, and give 1.40 eV to phonons, so the emission peaks at 3.62 eV. Of that relaxation, 0.36 eV is the correction for the cell's size, mostly for the ions' polarisation beyond it. The motion and its forces are only those within the cell. By the forces that set off that motion, the phonons' mean energy is 70 meV, and so the Huang–Rhys factor is 20. That makes the band 0.74 eV wide at half its height in the cold, and 0.79 eV at 300 K. The two states' parabolas cross 2.3 eV up, which is the classical barrier to capture without light. Any error in HSE06's gap passes into these energies. Stiff modes rule the phonons' mean energy, so the Huang–Rhys factor is a lower bound. In our one test, HSE06 put the emission of C in GaN 0.6 eV too low.", "The levels on the other site are only for information, and are from r²SCAN's energies in the first supercell, counted from HSE06's valence-band top. On Ca2 it costs 0.70 eV more in mid-gap, and has (+2/0) unsettled at 0.16 eV; (0/−1) at 1.77 eV.", "No starting structure put a second hole into the first one's distortion, so a state with two may lie lower than any here, which would deepen its level or add one.", "In the study in r²SCAN, the last hole at a charge of +1 is bound hardly more deeply, if at all, than one that traps itself in the perfect crystal, which gains 0.75 eV with its self-interaction avoided. So it may belong or pass to the host, and that charge may not be stable. HSE06 often makes so wide a gap too narrow, by a few tenths of an eV or, in the widest, by over 2 eV, so levels may lie further from one edge or both than is given, and one just inside the true gap may be missed."]}, "run_times": {"this_property": ["Our DFT code, r²SCAN single point (28 atoms, 24 k-points): 14 s on 4 vCPUs (AMD EPYC).", "Our DFT code, HSE06 single point with band energies (28 atoms, 18 k-points, bands at 8 k-points): 2.5 min on 16 vCPUs (AMD EPYC).", "Our DFT code, r²SCAN single point with band energies (28 atoms, 64 k-points, bands at 4 k-points): 24 s on 4 vCPUs (AMD EPYC).", "Our DFT code, r²SCAN DFPT Γ-point phonons, permittivity and Born charges with their ground state (28 atoms, 24 k-points, further k-points of its own for the field's response): 63 s on 16 vCPUs (AMD EPYC).", "pydefect, finite-size charge corrections, 101 runs: 2 to 6 s each on 4 vCPUs, summing to 4.3 min.", "Its runs, timed or not, include those on the perfect crystal, and the semilocal search for the defect's structures."]}}